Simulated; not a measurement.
{"formula": "Y2ScCu3Ga4", "space_group": "P-4m2", "property": "electric field gradients and quadrupole couplings", "method": {"name": "r²SCAN", "program": "our DFT code", "known_error": "In our tests on 74 crystals, 83 quadrupole couplings of various elements lay typically 10% from the measured ones, and within 25% four times in five, though small ones can be far off."}, "notes": ["The gradients are for atoms at rest. Vzz is the tensor's principal value of largest size. A coupling is the size of eQVzz/h, for the isotope's tabulated quadrupole moment Q (Stone, IAEA, INDC(NDS)-0833, 2021). A site's number counts its element's sites in the structure's order."], "caution": "Some of these results are doubtful; see the notes after them.", "structure": {"cell": {"a": 4.028, "c": 11.187}, "sites": [["Y", "2g", 0, 0.5, 0.2718], ["Sc", "1a", 0, 0, 0], ["Cu", "1b", 0.5, 0.5, 0], ["Cu", "2g", 0, 0.5, 0.6276], ["Ga", "1c", 0.5, 0.5, 0.5], ["Ga", "1d", 0, 0, 0.5], ["Ga", "2g", 0, 0.5, 0.8398]], "relaxed_in": "r²SCAN", "starting_structure": "a calculated one from the Alexandria database"}, "values": {"sites": {"Y": {"Vzz_1e21_V_per_m2": 4.69, "asymmetry": 0.72}, "Sc": {"Vzz_1e21_V_per_m2": -0.71, "asymmetry": 0.0, "isotope": "45Sc", "quadrupole_coupling_size_MHz": 3.77, "highest_NQR_line_MHz": 0.808}, "Cu1": {"Vzz_1e21_V_per_m2": 0.14, "asymmetry": 0.0, "Vzz_axis": "along c", "isotope": "63Cu", "quadrupole_coupling_size_MHz": 0.747, "highest_NQR_line_MHz": 0.373}, "Cu2": {"Vzz_1e21_V_per_m2": 0.54, "asymmetry": 0.98, "isotope": "63Cu", "quadrupole_coupling_size_MHz": 2.87, "highest_NQR_line_MHz": 1.65}, "Ga1": {"Vzz_1e21_V_per_m2": -4.94, "asymmetry": 0.0, "isotope": "69Ga", "quadrupole_coupling_size_MHz": 20.4, "highest_NQR_line_MHz": 10.2}, "Ga2": {"Vzz_1e21_V_per_m2": -5.5, "asymmetry": 0.0, "isotope": "69Ga", "quadrupole_coupling_size_MHz": 22.7, "highest_NQR_line_MHz": 11.4}, "Ga3": {"Vzz_1e21_V_per_m2": 6.64, "asymmetry": 0.39, "isotope": "69Ga", "quadrupole_coupling_size_MHz": 27.4, "highest_NQR_line_MHz": 14.1}}}, "ground_state": {"method": "r²SCAN", "program": "our DFT code", "energy_above_hull_meV_per_atom": 94, "magnetic_order": "none"}, "repeats": [{"of": "a calculation of field gradients", "report": ["Electric field gradients at Cu, by VASP in r²SCAN, for the crystal at rest. Vzz is the tensor's principal value of largest size, in 10²¹ V/m², and η its asymmetry. C_Q is the size of eQVzz/h, for ⁶³Cu, which has spin 3/2 and Q = −220 mb. Every atom is held where it was in our DFT code's calculation of the field gradients.", "Cu1: Vzz = +0.170 along c and η = 0, so ⁶³Cu has C_Q = 0.903 MHz and its NQR line at 0.451 MHz.", "Cu2: Vzz = −0.65 along c (towards a neighbouring Ga) and η = 0.82, so ⁶³Cu has C_Q = 3.47 MHz and its NQR line at 1.92 MHz.", "Of these sites Cu2 counts, since its gradient is the largest.", "Vzz at other sites: Y +4.38, Sc −0.79, Ga1 −4.52, Ga2 −5.07, Ga3 +6.52.", "In our tests in r²SCAN, gradients of under 10²¹ V/m² differed between the two codes by 0.09 × 10²¹ or more at one site in ten.", "The number of sites follows from the structure, which the repeat holds, so it isn't checked."]}], "notes_on_the_results": {"notes": ["By Löwdin's projections, Cu1's d orbitals hold 9.68 electrons, and dxy + dx²−y² − (dxz + dyz)/2 − dz² is +0.01, with z along the axis of Vzz; Cu2's d orbitals hold 9.68 electrons, and dxy + dx²−y² − (dxz + dyz)/2 − dz² is +0.01, with z along the axis of Vzz. These counts move charge from anions to cations, so they compare only between sites with like neighbours, and to about 0.03 electron. A positive imbalance makes Vzz more positive, but uneven p orbitals, which aren't counted, often outweigh it.", "At Y, Sc, Ga1, Ga2 and Ga3, a coarser mesh of k-points may change the gradient by up to a quarter, or by 0.04 × 10²¹ V/m² where it is small.", "Where the asymmetry is near 1, Vzz's sign and axis say little."]}, "run_times": {"this_property": ["Our DFT code, r²SCAN single point with electric field gradients (10 atoms, 2,250 k-points): 34 s on 16 vCPUs (AMD EPYC).", "Our DFT code, r²SCAN single point with electric field gradients (10 atoms, 968 k-points): 96 s on 4 vCPUs (Intel Xeon).", "Our DFT code, r²SCAN single point (10 atoms, 486 k-points): 61 s on 4 vCPUs (Intel Xeon).", "Together these used 20 vCPU-minutes."]}}